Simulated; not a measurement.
{"formula": "AcTc2O8Br", "space_group": "C2/m", "property": "relaxed structure and formation energy", "method": {"name": "r²SCAN", "program": "dft", "known_error": "On oxides and halides in our tests, it missed measured formation enthalpies by 0.07 eV per atom and volumes by 1% on average."}, "notes": ["The values with spin–orbit coupling rest on a further run, with no atom moved. All the others leave it out.", "The hull is built from a list of measured and predicted phases of these elements, in the same method. Most of those were relaxed by a learned potential and then loosely by DFT, which in a few left the potential's cell as it was.", "In our tests the cohesive energies of 22 transition metals missed by 0.4 eV per atom on average, and a compound carries its elements' errors in proportion.", "The density takes Tc's mass number as 98.", "A label such as O1 counts that element's sites, in the structure's order.", "Our list of phases has no other structure of this formula, so none was compared.", "Technetium and actinium have no stable isotopes, so this crystal is radioactive.", "The gap in r²SCAN is typically 20 to 30% too narrow, by our tests.", "With spin–orbit coupling a gap in r²SCAN is usually too narrow, so it needn't be nearer the real one than the gap without."], "values": {"formation_energy_eV_per_atom": -1.981, "energy_above_hull_meV_per_atom": 0, "cohesive_energy_eV_per_atom": 5.32, "band_gap_eV": 2.33, "gap_is_direct": false, "least_direct_gap_eV": 2.4, "density_g_per_cm3": 3.94, "volume_Å3_per_atom": 22.14, "magnetic_order": "none", "formation_energy_with_spin_orbit_eV_per_atom": -1.979, "band_gap_with_spin_orbit_eV": 2.21, "least_direct_gap_with_spin_orbit_eV": 2.27, "dimensions_of_bonding": 3, "is_polar": false, "nearest_neighbours_Å": {"Tc–O": 1.68, "Ac–O": 2.58, "Ac–Br": 3.09}, "neighbours": {"Ac": "6 O (4 at 2.58 and 2 at 2.61 Å) and 2 Br at 3.09 Å [AcO₆Br₂ cube]", "Tc": "4 O (1 at 1.68 and 3 at 1.72 Å) [TcO₄ tetrahedron]", "O1": "1 Tc at 1.72 Å and 1 Ac at 2.61 Å", "O2": "1 Tc at 1.68 Å", "O3": "1 Tc at 1.72 Å and 1 Ac at 2.58 Å", "Br": "2 Ac at 3.09 Å (180° apart)"}, "lowest_mixture_of_other_formulas": [{"formula": "AcTc3O12", "space_group": "R3c", "share_of_atoms": 0.889, "formation_energy_eV_per_atom": -1.878, "structure_is_from": "Alexandria"}, {"formula": "AcBr3", "space_group": "P6_3/m", "share_of_atoms": 0.111, "formation_energy_eV_per_atom": -2.4, "structure_is_from": "the Materials Project"}], "energy_above_that_mixture_meV_per_atom": -45}, "structure": {"cell": {"a": 12.283, "b": 7.04, "c": 6.17, "beta": 95.27}, "sites": [["Ac", "2a", 0, 0, 0], ["Tc", "4i", 0.3225, 0, 0.776], ["O", "4i", 0.2005, 0, 0.8924], ["O", "4i", 0.298, 0, 0.5033], ["O", "8j", 0.1035, 0.3007, 0.1421], ["Br", "2c", 0, 0, 0.5]], "relaxed_in": "r²SCAN", "before_relaxation": {"source": "a calculated one from the Alexandria database", "space_group": "C2/m", "cell": {"a": 12.347, "b": 7.12, "c": 6.206, "beta": 92.25}, "sites": [["Ac", "2a", 0, 0, 0], ["Tc", "4i", 0.329, 0, 0.7742], ["O", "4i", 0.1994, 0, 0.8784], ["O", "4i", 0.3178, 0, 0.4982], ["O", "8j", 0.1004, 0.2993, 0.1384], ["Br", "2c", 0, 0, 0.5]]}}, "notes_on_the_results": {"notes": ["DFT reaches this structure both by itself and after a learned potential has taken the relaxation's first steps. No distortion of lower symmetry was looked for, except any that an order of spins or orbitals brings, so the crystal may be unstable against one.", "Through its 6 O and 2 Br, Ac shares corners with 2 Ac and 6 Tc. Through its 4 O, Tc shares corners with 3 Ac.", "The formation energy is relative to fcc Ac, hcp Tc, O₂ molecules and solid Br₂.", "No moments survive from a start with parallel spins.", "The band gap is indirect, from the zone-boundary point k = (1, 0, −0.5) to Γ. The least direct gap lies at Γ. Here k is in the reciprocal axes of the conventional cell."]}, "run_times": {"relaxation_and_ground_state": ["The learned potential PET-MAD, first guess at the structure, which DFT may not use (12 atoms): 15 s on 4 vCPUs (AMD EPYC).", "r²SCAN single point, 4 runs (12 atoms): from 22 s (30 k-points) to 53 s (144 k-points) on 4 vCPUs (Intel Xeon), summing to 2.8 min.", "r²SCAN relaxation (12 atoms, 48 k-points, 10 steps): 63 s on 16 vCPUs (Intel Xeon).", "r²SCAN relaxation, 2 runs (12 atoms): 44 s (30 k-points, 5 steps) and 2.8 min (32 k-points, 8 steps) on 4 vCPUs (Intel Xeon).", "r²SCAN single point with band energies (12 atoms, 48 k-points, bands at 84 k-points): 14 s on 16 vCPUs (Intel Xeon).", "r²SCAN single point with band energies (12 atoms, 48 k-points, bands at 29 k-points): 40 s on 4 vCPUs (Intel Xeon).", "r²SCAN+SOC single point with band energies, 2 runs (12 atoms, 30 k-points): 45 s (bands at 13 k-points) and 6.6 min (with a search for the band edges over many further k-points) on 16 vCPUs (Intel Xeon).", "Together these used 2.8 vCPU-hours."]}}